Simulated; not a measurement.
{"formula": "HgBrF5", "space_group": "C2/c", "property": "electric field gradients and quadrupole couplings", "method": {"name": "r²SCAN+rVV10", "program": "dft", "known_error": "These runs use's own PAW data, which differ from the ground state's."}, "notes": ["The gradients are for atoms at rest. Vzz is the tensor's principal value of largest size. A coupling is the size of eQVzz/h, for the isotope's tabulated quadrupole moment Q (Stone, IAEA, INDC(NDS)-0833, 2021). A site's number counts its element's sites in the structure's order.", "Spin–orbit coupling is left out, which can move the gradients at and beside Hg. In our tests it moved some heavy elements' by next to nothing, and Bi's in Bi₂Se₃ by over half.", "We haven't compared a gradient at Hg with measurement, so the known error doesn't cover it.", "The remaining notes are on the crystal's structure and ground state.", "The gap of a halide in r²SCAN+rVV10 is typically 25 to 35% too narrow, by our tests."], "values": {"sites": {"Hg": {"Vzz_1e21_V_per_m2": -29.9, "asymmetry": 0.24, "Vzz_axis": "towards a neighbouring F", "isotope": "201Hg", "quadrupole_coupling_size_MHz": 280, "highest_NQR_line_MHz": 141}, "Br": {"Vzz_1e21_V_per_m2": -157, "asymmetry": 0.01, "isotope": "79Br", "quadrupole_coupling_size_MHz": 1173, "highest_NQR_line_MHz": 586}, "F1": {"Vzz_1e21_V_per_m2": 21.6, "asymmetry": 0.02}, "F2": {"Vzz_1e21_V_per_m2": 21.8, "asymmetry": 0.28}, "F3": {"Vzz_1e21_V_per_m2": 18.2, "asymmetry": 0.45}}}, "structure": {"cell": {"a": 6.313, "b": 7.314, "c": 8.344, "beta": 93.99}, "sites": [["Hg", "4a", 0, 0, 0], ["Br", "4e", 0, 0.4727, 0.25], ["F", "4e", 0, 0.9519, 0.25], ["F", "8f", 0.1395, 0.2879, 0.3751], ["F", "8f", 0.1551, 0.3586, 0.8946]], "relaxed_in": "r²SCAN+rVV10", "starting_structure": "a calculated one from the Alexandria database"}, "ground_state": {"method": "r²SCAN+rVV10", "program": "dft", "energy_above_hull_meV_per_atom": 35, "magnetic_order": "none"}, "notes_on_the_results": {"notes": ["The remaining notes are on the crystal's structure and ground state.", "The crystal's relaxation began in space group P-1 with 14 atoms in the primitive cell, and ended within 0.03 Å of the higher symmetry of space group C2/c."]}, "run_times": {"this_property": ["r²SCAN+rVV10 single point with electric field gradients (14 atoms, 216 k-points): 35 s on 4 vCPUs (Intel Xeon)."]}}